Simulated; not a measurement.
{"formula": "Cs2KYF6", "space_group": "Fm-3m", "property": "lattice thermal conductivity", "of": {"temperature_K": 300}, "method": {"name": "harmonic phonons by finite displacements in r²SCAN", "program": "Our DFT code for the forces and phonopy 4.13 for the interpolation, with our own scripts for the force constants and sums", "known_error": "In our tests of r²SCAN, 11 of 136 crystals with a measured structure had an imaginary mode, and in 7 crystals whose lowest mode was at 20i to 73i cm⁻¹, VASP's lay within 9 cm⁻¹ of it."}, "notes": ["The remaining notes are on the crystal's structure and ground state.", "The gap of a halide in r²SCAN is typically 25 to 35% too narrow, by our tests."], "caution": "Some of these results are doubtful; see the notes after them.", "values": {"conductivity_W_per_m_K": null}, "structure": {"cell": {"a": 9.436}, "sites": [["Cs", "8c", 0.25, 0.25, 0.25], ["K", "4a", 0, 0, 0], ["Y", "4b", 0.5, 0.5, 0.5], ["F", "24e", 0.2704, 0, 0]], "relaxed_in": "r²SCAN", "starting_structure": "a measured one from the Crystallography Open Database"}, "ground_state": {"method": "r²SCAN", "program": "our DFT code", "energy_above_hull_meV_per_atom": 0, "magnetic_order": "none"}, "notes_on_the_results": {"notes": ["No conductivity was calculated, since the Boltzmann equation needs every phonon to be real.", "There are imaginary modes at 7 of the 8 wavevectors that were calculated. The lowest calculated mode is 47i cm⁻¹ at Γ. It has 100% of its kinetic energy on F. F moves furthest. So the crystal would distort at 0 K, unless zero-point motion prevents it. Heat can make such a structure stable, which harmonic phonons can't show."]}, "run_times": {"this_property": ["Our DFT code, r²SCAN single point, 13 runs: from 7 s (10 atoms, 4×4×4 k-mesh) to 29 s (20 atoms, 32 k-points) on 4 vCPUs (AMD EPYC), summing to 4.5 min.", "Our DFT code, r²SCAN single point, 25 runs (40 atoms, 16 k-points): 15 to 22 s each on 16 vCPUs (AMD EPYC), summing to 7.5 min.", "Our DFT code, r²SCAN DFPT permittivity and Born charges with their ground state (10 atoms, 4×4×4 k-mesh, further k-points of its own for the field's response): 19 s on 4 vCPUs (AMD EPYC).", "phonopy, phonon spectrum and thermal properties from given force constants (10 atoms): 2 s on 4 vCPUs (Intel Xeon).", "phonopy, phonon density of states from given force constants (10 atoms): 3 s on 4 vCPUs (Intel Xeon).", "Together these used 2.3 vCPU-hours."]}}